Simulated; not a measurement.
{"subject": "A step of wet etching: the Si–O bond of SiF₃–OSi(OH)₃, attacked in water by H₃PO₄, with 1 further water molecule", "context": "The cluster is a free molecule that stands for one site of SiO₂, with no lattice to hold it. The etchant is met in hot phosphoric acid. Clusters and etchants are crossed systematically, so this needn't be a workable etch, and one step's rate isn't a film's etch rate.", "cluster_smiles": "O[Si](O)(O)[O:2][Si:1](F)(F)F", "etchant_smiles": "[OH:3]P(O)(O)=O", "numbered_atoms": "1 is the centre, 2 leaves it, and 3 or an atom like it attacks. Protons on N, O, S and halogens are free to move, so the names are of the starting forms.", "total_charge": 0, "method": {"search": "A learned potential (OrbMol-v2), with a correction for the solvent that we fitted to DFT, searched at random for the complexes, intermediates and saddles, with protons passing directly or by way of the other molecules. It kept only paths on which the named etchant breaks the named bond, though a water may bind the centre too, and which leave the cluster's other bonds whole. So an attack by another of the molecules, on another bond or on a capping group may be faster. Most of that search ran on a quicker network that we taught to copy the potential, which then refined the lowest. All structures are closed shells, so no path by way of radicals, or of the solid's own electrons and holes, was searched.", "structures_and_vibrations": "B3LYP-D4 in PySCF, in a C-PCM continuum of water with SMD's radii (but at least 2 Å for metals), then converged the lowest candidates, followed each saddle downhill to both its ends by relaxations in short steps, and gave the vibrations, by differences of its forces. Its basis is def2-SVP on H to F, and def2-TZVP on heavier atoms without the main groups' f functions, with diffuse functions on N, chalcogens and halogens. Every structure, vibration and energy here is from DFT or beyond. ", "energies": "Final energies are single points by PySCF, in the def2-TZVPD basis with density fitting, in SMD's continuum of water at 25 °C, with SMD18's radii for Br and I and at least 2 Å for each metal. Elements past Kr have def2's scalar-relativistic core potentials, and there is no other relativity, no spin–orbit coupling and no counterpoise correction. The second continuum is C-PCM, with 1.2 times the van der Waals radii (1.32 Å for H, and at least 2.4 Å for metals) and no surface tensions. The values in a vacuum are on the same structures. There most ions with two or more negative charges don't bind their last electrons, which only the basis holds in. CCSD(T) is a composite estimate of its basis limit in a vacuum, with ωB97M-V's solvation energy added: Hartree–Fock in quadruple zeta, MP2's correlation extrapolated from triple and quadruple zeta (both by PySCF), and Psi4's DLPNO-CCSD(T) less its local MP2 in triple zeta, with its normal cut-offs, but for a tight one on pairs and looser ones on triples. The bases are jun-cc-pV(n+d)Z for H, B to F and Al to Cl, cc-pwCVnZ for the d block, and aug-cc-pwCVnZ less its highest diffuse shell for the heavier p block, with core potentials from Cu on. The d block's outer cores and the heavier p block's d shells are correlated, and other cores are frozen. On 14 small reactions of ours, the local approximation was 0.014 eV (0.6% of their mean size) from canonical CCSD(T) on average, and at most 0.04 eV (3%), and bound every complex a little too weakly.", "charges_and_bond_orders": "Charges, Wiberg's bond orders (both in intrinsic atomic orbitals) and frontier levels are ωB97M-V's in SMD. Atoms are numbered by their lines in that point's own structure, and angles are in degrees.", "free_energies": "A free energy adds to each method's energy the zero-point and thermal terms of a rigid rotor and harmonic oscillator, with Grimme's free-rotor entropy for soft modes, at 1 mol/L. Each state is the lowest arrangement that was found for it, with no symmetry number or entropy of conformers, so values are for one bond. Changes of conformer and of hydrogen bonds, the moves of protons away from an intermediate's centre or within the reactants' and products' complexes, and a metal's uptake of water are all taken to be fast.", "barriers_and_rates": "The barrier is the largest rise in free energy along the path, from the separate reactants, their complex, or any intermediate that is reached before that rise's top. B3LYP-D4, with estimated thermal terms, judges which minima off the path are so reached. But where such a minimum seemed deep enough to raise the barrier, and its way in lay within about 30 kJ/mol of that top, ωB97M-V at 25 °C settles it for all methods. Every method's barrier is along the path that is lowest by ωB97M-V, which needn't be its own lowest. Rates are Eyring's, with no tunnelling or recrossing. The continuum is that of pure water at 25 °C at every temperature, which is a rough stand-in for a hot or concentrated bath, and its own entropy is counted in the energy. Bringing molecules together costs a gas's entropy here, so a barrier from the separate reactants probably grows too fast with temperature, by roughly 15 kJ/mol in 100 K, and these rates give no reliable activation energy."}, "known_errors": "These calculations missed their check against measurements, in every method. On 31 measured rates of molecules in water, ωB97M-V's barriers are 13 kJ/mol (17%) off on average, which is over a hundredfold in rate. It orders 49 of 53 clearly different pairs of molecules' rates rightly, but its differences are about as far off as the measured ones are large. Against 19 etch rates of Si, Ge and their compounds, each taken as one site's barrier, it's 27 kJ/mol (30%) off, and orders only 16 of 21 clear pairs rightly, so it doesn't predict selectivities. Its 22 activation energies are 30 kJ/mol (51%) too low on average. No molecule tested an oxidation, fluoride's attack on Si, or any bond of Si or Ge but Si–O, and nothing tested HfO₂, ZrO₂, a low-k film or any III–V compound but AlN. For Si–O bonds, ωB97M-V's barriers are 13 kJ/mol (19%) too high on average for four methylsiloxanes with H₃O⁺ and OH⁻, but 30 (30%) too low against six etch rates of silica. In our own tests, three new searches in place of the one, with an earlier and less thorough way of following them up, moved 102 barriers by 4 kJ/mol (6%) on average, 13 of them by over 10, and by at most 26. Converging and vibrating the structures again in a triple-zeta basis on every atom moved 21 smaller cases' barriers by 1.2 kJ/mol (1.4%) on average, and by at most 4. The forces leave out the grid's response. Adding it, on a finer grid, moved 34 structures' free energies by 0.3 kJ/mol on average (0.4% of a typical barrier), and by at most 3.", "separate_reactants": {"about": "The zero of every level is the cluster alone at 1 mol/L, and the etchant together with its waters at 1 mol/L, each in the continuum.", "cluster": {"centre": "Si6", "centre's_charge": 2.16, "centre's_neighbours": [{"atoms": "Si6–O5", "group": "O(Si), which leaves", "length_ang": 1.58, "bond_order": 0.79, "charge": -1.03, "hydrogen_bonds_accepted": 0}, {"atoms": "Si6–F7", "group": "F", "length_ang": 1.584, "bond_order": 0.66, "charge": -0.57, "hydrogen_bonds_accepted": 0, "angle_from_the_leaving_atom": 112}, {"atoms": "Si6–F8", "group": "F", "length_ang": 1.582, "bond_order": 0.67, "charge": -0.57, "hydrogen_bonds_accepted": 0, "angle_from_the_leaving_atom": 111}, {"atoms": "Si6–F9", "group": "F", "length_ang": 1.584, "bond_order": 0.66, "charge": -0.57, "hydrogen_bonds_accepted": 0, "angle_from_the_leaving_atom": 112}], "highest_filled_eV": -11.769, "lowest_empty_eV": 0.443, "imaginary_modes_counted_as_real_per_cm": ["36i"]}, "etchant_with_its_waters": {"molecules": "H₃PO₄ + H₂O", "highest_filled_eV": -11.222}}, "mechanism": "associative: the centre takes a new group, and the bond breaks afterwards", "lowest_path_found": [{"point": "the reactants' complex", "molecules": "Si₂H₃O₄F₃ + H₃PO₄ + H₂O", "free_energy_at_25_C_kJ_per_mol": {"ωB97M-V": 11.3, "PBE0-D3(BJ)": 9.3, "r²SCAN-D4": 6.1, "LC-ωPBE-D3(BJ)": 12.8, "ωB97M-V in C-PCM": 14.2}, "energy_without_thermal_terms_by_ωB97M-V_kJ_per_mol": -55.7, "centre": "Si6", "centre's_charge": 2.14, "centre's_neighbours": [{"atoms": "Si6–O5", "group": "O(Si), which leaves", "length_ang": 1.58, "bond_order": 0.79, "charge": -1.02, "hydrogen_bonds_accepted": 0}, {"atoms": "Si6–F7", "group": "F", "length_ang": 1.586, "bond_order": 0.66, "charge": -0.57, "hydrogen_bonds_accepted": 0, "angle_from_the_leaving_atom": 110}, {"atoms": "Si6–F8", "group": "F", "length_ang": 1.584, "bond_order": 0.66, "charge": -0.56, "hydrogen_bonds_accepted": 0, "angle_from_the_leaving_atom": 113}, {"atoms": "Si6–F9", "group": "F", "length_ang": 1.582, "bond_order": 0.66, "charge": -0.56, "hydrogen_bonds_accepted": 0, "angle_from_the_leaving_atom": 113}]}, {"point": "held point 1", "what": "No lower saddle was found for this part, in which Si6–O14 forms. In its place this is the structure relaxed with Si6–O14 held apart, from which DFT falls to the bonded side when it's let go.", "force_left_on_that_bond_eV_per_ang": 0.09, "free_energy_at_25_C_kJ_per_mol": {"ωB97M-V": 17.5, "PBE0-D3(BJ)": 14.1, "r²SCAN-D4": 12.2, "LC-ωPBE-D3(BJ)": 18.0, "ωB97M-V in C-PCM": 20.1}, "energy_without_thermal_terms_by_ωB97M-V_kJ_per_mol": -43.8, "centre": "Si6", "centre's_charge": 2.15, "centre's_neighbours": [{"atoms": "Si6–O5", "group": "O(Si), which leaves", "length_ang": 1.574, "bond_order": 0.79, "charge": -1.02, "hydrogen_bonds_accepted": 0}, {"atoms": "Si6–F7", "group": "F", "length_ang": 1.583, "bond_order": 0.66, "charge": -0.56, "hydrogen_bonds_accepted": 0, "angle_from_the_leaving_atom": 113}, {"atoms": "Si6–F8", "group": "F", "length_ang": 1.583, "bond_order": 0.66, "charge": -0.57, "hydrogen_bonds_accepted": 0, "angle_from_the_leaving_atom": 112}, {"atoms": "Si6–F9", "group": "F", "length_ang": 1.587, "bond_order": 0.66, "charge": -0.57, "hydrogen_bonds_accepted": 0, "angle_from_the_leaving_atom": 111}, {"atoms": "Si6–O14", "group": "O(P)", "length_ang": 3.367, "bond_order": 0, "charge": -1.07, "hydrogen_bonds_accepted": 0, "angle_from_the_leaving_atom": 74}]}, {"point": "intermediate 1", "what": "an adduct", "molecules": "Si₂H₆PO₈F₃ + H₂O", "free_energy_at_25_C_kJ_per_mol": {"ωB97M-V": 3.5, "PBE0-D3(BJ)": 0.5, "r²SCAN-D4": -2.1, "LC-ωPBE-D3(BJ)": 0.0, "ωB97M-V in C-PCM": 2.7}, "energy_without_thermal_terms_by_ωB97M-V_kJ_per_mol": -62.7, "centre": "Si6", "centre's_charge": 2.04, "centre's_neighbours": [{"atoms": "Si6–O5", "group": "O(Si), which leaves", "length_ang": 1.64, "bond_order": 0.68, "charge": -1.02, "hydrogen_bonds_accepted": 0}, {"atoms": "Si6–F7", "group": "F", "length_ang": 1.628, "bond_order": 0.6, "charge": -0.59, "hydrogen_bonds_accepted": 0, "angle_from_the_leaving_atom": 120}, {"atoms": "Si6–F8", "group": "F", "length_ang": 1.668, "bond_order": 0.55, "charge": -0.63, "hydrogen_bonds_accepted": 0, "angle_from_the_leaving_atom": 93}, {"atoms": "Si6–F9", "group": "F", "length_ang": 1.622, "bond_order": 0.61, "charge": -0.59, "hydrogen_bonds_accepted": 0, "angle_from_the_leaving_atom": 120}, {"atoms": "Si6–O10", "group": "O(P)", "length_ang": 1.84, "bond_order": 0.45, "charge": -0.96, "hydrogen_bonds_accepted": 0, "angle_from_the_leaving_atom": 91}]}, {"point": "saddle 1", "what": "Between the two ends of its descents, Si6–O15 forms.", "unstable_mode_per_cm": "52i", "that_mode_mostly_changes": ["Si6–O15"], "free_energy_at_25_C_kJ_per_mol": {"ωB97M-V": 31.2, "PBE0-D3(BJ)": 37.5, "r²SCAN-D4": 30.6, "LC-ωPBE-D3(BJ)": 32.3, "ωB97M-V in C-PCM": 27.7}, "energy_without_thermal_terms_by_ωB97M-V_kJ_per_mol": -42.1, "centre": "Si6", "centre's_charge": 2.0, "centre's_neighbours": [{"atoms": "Si6–O5", "group": "O(Si), which leaves", "length_ang": 1.677, "bond_order": 0.62, "charge": -1.03, "hydrogen_bonds_accepted": 0}, {"atoms": "Si6–F7", "group": "F", "length_ang": 1.663, "bond_order": 0.56, "charge": -0.62, "hydrogen_bonds_accepted": 0, "angle_from_the_leaving_atom": 92}, {"atoms": "Si6–F8", "group": "F", "length_ang": 1.63, "bond_order": 0.58, "charge": -0.61, "hydrogen_bonds_accepted": 0, "angle_from_the_leaving_atom": 101}, {"atoms": "Si6–F9", "group": "F", "length_ang": 1.652, "bond_order": 0.57, "charge": -0.61, "hydrogen_bonds_accepted": 0, "angle_from_the_leaving_atom": 159}, {"atoms": "Si6–O14", "group": "O(P)", "length_ang": 1.822, "bond_order": 0.47, "charge": -0.95, "hydrogen_bonds_accepted": 0, "angle_from_the_leaving_atom": 88}, {"atoms": "Si6–O15", "group": "OH₂", "length_ang": 2.441, "bond_order": 0.15, "charge": -0.68, "hydrogen_bonds_accepted": 1, "angle_from_the_leaving_atom": 81}]}, {"point": "intermediate 2", "what": "an adduct", "molecules": "Si₂H₈PO₉F₃", "free_energy_at_25_C_kJ_per_mol": {"ωB97M-V": 22.6, "PBE0-D3(BJ)": 28.7, "r²SCAN-D4": 22.1, "LC-ωPBE-D3(BJ)": 21.6, "ωB97M-V in C-PCM": 21.1}, "energy_without_thermal_terms_by_ωB97M-V_kJ_per_mol": -52.6, "centre": "Si6", "centre's_charge": 1.96, "centre's_neighbours": [{"atoms": "Si6–O5", "group": "O(Si), which leaves", "length_ang": 1.708, "bond_order": 0.58, "charge": -1.04, "hydrogen_bonds_accepted": 0}, {"atoms": "Si6–F7", "group": "F", "length_ang": 1.666, "bond_order": 0.54, "charge": -0.63, "hydrogen_bonds_accepted": 0, "angle_from_the_leaving_atom": 93}, {"atoms": "Si6–F8", "group": "F", "length_ang": 1.697, "bond_order": 0.5, "charge": -0.6, "hydrogen_bonds_accepted": 1, "angle_from_the_leaving_atom": 93}, {"atoms": "Si6–F9", "group": "F", "length_ang": 1.671, "bond_order": 0.54, "charge": -0.63, "hydrogen_bonds_accepted": 0, "angle_from_the_leaving_atom": 173}, {"atoms": "Si6–O14", "group": "O(P)", "length_ang": 1.869, "bond_order": 0.42, "charge": -0.96, "hydrogen_bonds_accepted": 0, "angle_from_the_leaving_atom": 89}, {"atoms": "Si6–O15", "group": "OH₂", "length_ang": 1.909, "bond_order": 0.39, "charge": -0.68, "hydrogen_bonds_accepted": 0, "angle_from_the_leaving_atom": 90}]}, {"point": "saddle 2", "what": "Between the two ends of its descents, H23 moves from O10 to O5.", "unstable_mode_per_cm": "607i", "that_mode_mostly_changes": ["O10–H23", "O5–H23"], "free_energy_at_25_C_kJ_per_mol": {"ωB97M-V": 27.5, "PBE0-D3(BJ)": 31.2, "r²SCAN-D4": 21.7, "LC-ωPBE-D3(BJ)": 23.6, "ωB97M-V in C-PCM": 28.2}, "energy_without_thermal_terms_by_ωB97M-V_kJ_per_mol": -37.3, "note": "By ωB97M-V, with the thermal terms, it lies under a neighbouring minimum, and so is no barrier from that side.", "centre": "Si6", "centre's_charge": 1.97, "centre's_neighbours": [{"atoms": "Si6–O5", "group": "OH(Si), which leaves", "length_ang": 1.849, "bond_order": 0.44, "charge": -0.91, "hydrogen_bonds_accepted": 0}, {"atoms": "Si6–F7", "group": "F", "length_ang": 1.67, "bond_order": 0.53, "charge": -0.61, "hydrogen_bonds_accepted": 0, "angle_from_the_leaving_atom": 88}, {"atoms": "Si6–F8", "group": "F", "length_ang": 1.659, "bond_order": 0.55, "charge": -0.62, "hydrogen_bonds_accepted": 0, "angle_from_the_leaving_atom": 90}, {"atoms": "Si6–F9", "group": "F", "length_ang": 1.655, "bond_order": 0.55, "charge": -0.62, "hydrogen_bonds_accepted": 0, "angle_from_the_leaving_atom": 175}, {"atoms": "Si6–O14", "group": "O(P)", "length_ang": 1.788, "bond_order": 0.5, "charge": -0.97, "hydrogen_bonds_accepted": 0, "angle_from_the_leaving_atom": 88}, {"atoms": "Si6–O15", "group": "OH₂", "length_ang": 1.912, "bond_order": 0.39, "charge": -0.68, "hydrogen_bonds_accepted": 0, "angle_from_the_leaving_atom": 87}], "other_changing_bonds": [{"atoms": "O5–H23", "length_ang": 1.177, "bond_order": 0.43}, {"atoms": "O10–H23", "length_ang": 1.239, "bond_order": 0.38}]}, {"point": "intermediate 3", "what": "an adduct", "molecules": "Si₂H₈PO₉F₃", "free_energy_at_25_C_kJ_per_mol": {"ωB97M-V": 34.6, "PBE0-D3(BJ)": 43.0, "r²SCAN-D4": 35.8, "LC-ωPBE-D3(BJ)": 33.1, "ωB97M-V in C-PCM": 38.6}, "energy_without_thermal_terms_by_ωB97M-V_kJ_per_mol": -42.6, "centre": "Si6", "centre's_charge": 1.98, "centre's_neighbours": [{"atoms": "Si6–O5", "group": "OH(Si), which leaves", "length_ang": 1.948, "bond_order": 0.34, "charge": -0.82, "hydrogen_bonds_accepted": 0}, {"atoms": "Si6–F7", "group": "F", "length_ang": 1.652, "bond_order": 0.56, "charge": -0.62, "hydrogen_bonds_accepted": 0, "angle_from_the_leaving_atom": 176}, {"atoms": "Si6–F8", "group": "F", "length_ang": 1.65, "bond_order": 0.56, "charge": -0.62, "hydrogen_bonds_accepted": 0, "angle_from_the_leaving_atom": 89}, {"atoms": "Si6–F9", "group": "F", "length_ang": 1.659, "bond_order": 0.55, "charge": -0.62, "hydrogen_bonds_accepted": 0, "angle_from_the_leaving_atom": 85}, {"atoms": "Si6–O14", "group": "O(P)", "length_ang": 1.748, "bond_order": 0.52, "charge": -0.98, "hydrogen_bonds_accepted": 0, "angle_from_the_leaving_atom": 84}, {"atoms": "Si6–O15", "group": "OH₂", "length_ang": 1.886, "bond_order": 0.41, "charge": -0.69, "hydrogen_bonds_accepted": 0, "angle_from_the_leaving_atom": 85}]}, {"point": "saddle 3", "what": "Between the two ends of its descents, Si6–O5 breaks.", "unstable_mode_per_cm": "44i", "that_mode_mostly_changes": ["O5–Si6"], "free_energy_at_25_C_kJ_per_mol": {"ωB97M-V": 45.9, "PBE0-D3(BJ)": 45.8, "r²SCAN-D4": 41.4, "LC-ωPBE-D3(BJ)": 44.7, "ωB97M-V in C-PCM": 47.3}, "energy_without_thermal_terms_by_ωB97M-V_kJ_per_mol": -20.8, "centre": "Si6", "centre's_charge": 2.05, "centre's_neighbours": [{"atoms": "Si6–O5", "group": "OH(Si), which leaves", "length_ang": 3.21, "bond_order": 0, "charge": -0.9, "hydrogen_bonds_accepted": 0}, {"atoms": "Si6–F7", "group": "F", "length_ang": 1.606, "bond_order": 0.62, "charge": -0.58, "hydrogen_bonds_accepted": 0, "angle_from_the_leaving_atom": 179}, {"atoms": "Si6–F8", "group": "F", "length_ang": 1.663, "bond_order": 0.55, "charge": -0.59, "hydrogen_bonds_accepted": 1, "angle_from_the_leaving_atom": 85}, {"atoms": "Si6–F9", "group": "F", "length_ang": 1.618, "bond_order": 0.62, "charge": -0.58, "hydrogen_bonds_accepted": 0, "angle_from_the_leaving_atom": 67}, {"atoms": "Si6–O14", "group": "O(P)", "length_ang": 1.671, "bond_order": 0.64, "charge": -0.97, "hydrogen_bonds_accepted": 0, "angle_from_the_leaving_atom": 70}, {"atoms": "Si6–O15", "group": "OH₂", "length_ang": 1.864, "bond_order": 0.44, "charge": -0.69, "hydrogen_bonds_accepted": 0, "angle_from_the_leaving_atom": 88}]}, {"point": "the products' complex", "molecules": "SiH₄PO₅F₃ + SiH₄O₄", "free_energy_at_25_C_kJ_per_mol": {"ωB97M-V": 26.2, "PBE0-D3(BJ)": 25.9, "r²SCAN-D4": 22.9, "LC-ωPBE-D3(BJ)": 25.3, "ωB97M-V in C-PCM": 25.8}, "energy_without_thermal_terms_by_ωB97M-V_kJ_per_mol": -45.0, "centre": "Si6", "centre's_charge": 2.04, "centre's_neighbours": [{"atoms": "Si6–O5", "group": "OH(Si), which leaves", "length_ang": 4.542, "bond_order": 0, "charge": -0.87, "hydrogen_bonds_accepted": 1}, {"atoms": "Si6–F7", "group": "F", "length_ang": 1.675, "bond_order": 0.55, "charge": -0.63, "hydrogen_bonds_accepted": 0}, {"atoms": "Si6–F8", "group": "F", "length_ang": 1.623, "bond_order": 0.6, "charge": -0.6, "hydrogen_bonds_accepted": 0}, {"atoms": "Si6–F9", "group": "F", "length_ang": 1.628, "bond_order": 0.6, "charge": -0.59, "hydrogen_bonds_accepted": 0}, {"atoms": "Si6–O14", "group": "O(P)", "length_ang": 1.817, "bond_order": 0.46, "charge": -0.96, "hydrogen_bonds_accepted": 0}, {"atoms": "Si6–O15", "group": "OH", "length_ang": 1.657, "bond_order": 0.71, "charge": -0.87, "hydrogen_bonds_accepted": 1}]}], "barrier": {"at_25_C_kJ_per_mol": {"ωB97M-V": 45.9, "PBE0-D3(BJ)": 45.8, "r²SCAN-D4": 43.5, "LC-ωPBE-D3(BJ)": 44.7, "ωB97M-V in C-PCM": 47.3}, "range_over_the_methods_kJ_per_mol": 3.8, "that_range_as_percent_of_ωB97M-V's_barrier": 8, "by_ωB97M-V_it_runs": "from the separate reactants to saddle 3", "its_parts_by_ωB97M-V_kJ_per_mol": {"energy_in_a_vacuum": -49.7, "the_continuum": 29.0, "zero_point_energy": 8.3, "thermal_enthalpy": -4.1, "minus_T_times_entropy": 62.5}, "the_same_rise_by_the_structures'_B3LYP-D4_kJ_per_mol": 43.4}, "rates": [{"celsius": 25, "barrier_by_ωB97M-V_kJ_per_mol": 45.9, "log10_of_the_rate_per_second_with_1_mol_per_L_of_etchant": {"ωB97M-V": 4.7, "PBE0-D3(BJ)": 4.8, "r²SCAN-D4": 5.2, "LC-ωPBE-D3(BJ)": 5.0, "ωB97M-V in C-PCM": 4.5}, "log10_of_the_dilute_rate_constant_from_the_separate_reactants_by_ωB97M-V_L_per_mol_s": 4.7}, {"celsius": 80, "barrier_by_ωB97M-V_kJ_per_mol": 57.3, "log10_of_the_rate_per_second_with_1_mol_per_L_of_etchant": {"ωB97M-V": 4.4, "PBE0-D3(BJ)": 4.4, "r²SCAN-D4": 5.1, "LC-ωPBE-D3(BJ)": 4.6, "ωB97M-V in C-PCM": 4.2}}, {"celsius": 160, "barrier_by_ωB97M-V_kJ_per_mol": 73.8, "log10_of_the_rate_per_second_with_1_mol_per_L_of_etchant": {"ωB97M-V": 4.1, "PBE0-D3(BJ)": 4.1, "r²SCAN-D4": 4.6, "LC-ωPBE-D3(BJ)": 4.2, "ωB97M-V in C-PCM": 3.9}}], "another_path": {"mechanism": "associative: the centre takes a new group, and the bond breaks afterwards", "points": ["the reactants' complex", "held point 1", "intermediate 1", {"point": "saddle 4", "what": "Between the two ends of its descents, Si6–O5 breaks and H22 moves from O15 to O5.", "unstable_mode_per_cm": "120i", "that_mode_mostly_changes": ["O5–Si6"], "free_energy_at_25_C_kJ_per_mol": {"ωB97M-V": 51.0, "PBE0-D3(BJ)": 50.4, "r²SCAN-D4": 45.6, "LC-ωPBE-D3(BJ)": 52.4, "ωB97M-V in C-PCM": 50.0}, "energy_without_thermal_terms_by_ωB97M-V_kJ_per_mol": -14.7, "centre": "Si6", "centre's_charge": 2.1, "centre's_neighbours": [{"atoms": "Si6–O5", "group": "OH(Si), which leaves", "length_ang": 2.31, "bond_order": 0.2, "charge": -0.89, "hydrogen_bonds_accepted": 0}, {"atoms": "Si6–F7", "group": "F", "length_ang": 1.592, "bond_order": 0.65, "charge": -0.56, "hydrogen_bonds_accepted": 0, "angle_from_the_leaving_atom": 79}, {"atoms": "Si6–F8", "group": "F", "length_ang": 1.587, "bond_order": 0.66, "charge": -0.56, "hydrogen_bonds_accepted": 0, "angle_from_the_leaving_atom": 79}, {"atoms": "Si6–F9", "group": "F", "length_ang": 1.61, "bond_order": 0.62, "charge": -0.59, "hydrogen_bonds_accepted": 0, "angle_from_the_leaving_atom": 175}, {"atoms": "Si6–O13", "group": "O(P)", "length_ang": 1.614, "bond_order": 0.71, "charge": -0.97, "hydrogen_bonds_accepted": 0, "angle_from_the_leaving_atom": 84}], "other_changing_bonds": [{"atoms": "O5–H22", "length_ang": 1.023, "bond_order": 0.65}, {"atoms": "O15–H22", "length_ang": 1.543, "bond_order": 0.18}]}, "the products' complex"], "barrier_at_25_C_kJ_per_mol": {"ωB97M-V": 51.0, "PBE0-D3(BJ)": 50.4, "r²SCAN-D4": 47.7, "LC-ωPBE-D3(BJ)": 52.4, "ωB97M-V in C-PCM": 50.0}}, "net_reaction": {"about": "That bond's reaction with the neutral reagent, between separate molecules in the continuum with no explicit water, each at 1 mol/L but for water, which is pure. Against eight measured equilibria, ωB97M-V's net reactions are 28 kJ/mol (109%) too favourable for the four in which HF replaces a borate's OH, and 6 (47%) off on average for the rest.", "smiles": "O=P(O)(O)O + O[Si](O)(O)O[Si](F)(F)F >> O=P(O)(O)O[Si](F)(F)F + O[Si](O)(O)O", "free_energy_at_25_C_kJ_per_mol": {"ωB97M-V": 23.7, "PBE0-D3(BJ)": 23.8, "r²SCAN-D4": 23.9, "LC-ωPBE-D3(BJ)": 24.0, "CCSD(T)": 24.0, "ωB97M-V in C-PCM": 25.8}, "energy_without_thermal_terms_by_ωB97M-V_kJ_per_mol": 24.8}, "other_saddles_or_held_points": {"about": "These are the structures' own B3LYP-D4 energies, with no thermal terms, above the reactants' complex. None is on the paths above.", "list": [{"between": ["the products' complex", "an adduct"], "is_a_saddle": true, "energy_kJ_per_mol": 34.5, "changing_bonds_ang": ["O–Si 2.35"]}, {"between": ["the reactants' complex", "intermediate 2"], "is_a_saddle": true, "energy_kJ_per_mol": 40.7, "changing_bonds_ang": ["Si–O 2.51", "Si–O 2.01"]}, {"between": ["intermediate 3", "an adduct"], "is_a_saddle": true, "energy_kJ_per_mol": 53.8, "changing_bonds_ang": ["Si–O 2.77"]}]}, "starts_in_the_search": 11008, "series": ["Si–OSi(OH)₃, with OH or F on the centre, in which what changes is the number of F groups on the centre", "SiF–OSi(OH)₃, with F or OSi(OH)₃ on the centre, in which what changes is the number of OSi(OH)₃ groups on the centre", "SiF₃ bound to another Si through O, in which what changes is the group that leaves", "SiF₃ bound to a glass's dopant through O, in which what changes is the group that leaves", "MF₃–OM(OH)₃, in which what changes is the element M", "MF₃–OSi(OH)₃, in which what changes is the element M", "SiF₃–OSi(OH)₃ with each etchant"], "structures_ang": {"the separate cluster": ["O -0.281 1.280 1.276", "Si -0.908 -0.029 0.536", "O -2.305 0.234 -0.246", "O -1.263 -1.268 1.523", "O 0.275 -0.456 -0.522", "Si 1.671 -0.263 -1.237", "F 1.926 1.240 -1.670", "F 1.758 -1.148 -2.545", "F 2.882 -0.685 -0.307", "H -0.795 1.749 1.951", "H -2.367 0.950 -0.896", "H -0.592 -1.604 2.136"], "the reactants' complex": ["O 0.515 -1.564 0.709", "Si 0.633 -0.435 1.886", "O -0.821 -0.065 2.500", "O 1.519 -0.925 3.152", "O 1.320 0.892 1.187", "Si 1.240 2.313 0.499", "F 2.619 3.076 0.677", "F 0.128 3.248 1.129", "F 0.979 2.241 -1.060", "O -1.937 -1.608 -0.457", "P -2.006 -0.109 -0.951", "O -3.457 0.060 -1.533", "O -1.062 0.022 -2.198", "O -1.759 0.878 0.127", "O 1.362 -0.960 -1.774", "H 0.970 -1.399 -0.159", "H -1.419 0.317 1.815", "H 2.391 -1.323 3.011", "H -1.093 -1.804 0.031", "H -3.687 -0.499 -2.298", "H -0.122 -0.316 -2.078", "H 1.589 -1.709 -2.349", "H 2.096 -0.329 -1.866"], "held point 1": ["O -1.518 -3.218 -0.753", "Si -0.902 -1.736 -0.500", "O 0.736 -1.734 -0.337", "O -1.435 -0.850 -1.732", "O -1.403 -1.156 0.942", "Si -1.605 -0.625 2.410", "F -0.244 -0.385 3.180", "F -2.431 0.724 2.453", "F -2.426 -1.673 3.275", "O 2.111 0.208 0.869", "P 1.518 1.611 0.449", "O 1.853 1.843 -1.067", "O 2.527 2.629 1.122", "O 0.091 1.788 0.787", "O -0.211 1.398 -2.629", "H -1.398 -3.911 -0.087", "H 1.283 -2.087 -1.057", "H -0.985 -0.017 -2.022", "H 1.621 -0.567 0.475", "H 1.075 1.696 -1.690", "H 2.527 2.631 2.095", "H 0.037 1.277 -3.561", "H -0.820 2.156 -2.623"], "intermediate 1": ["O 1.122 1.121 -1.679", "Si 0.705 1.826 -0.262", "O 1.350 3.317 -0.271", "O -0.942 1.829 -0.210", "O 1.175 1.002 1.042", "Si 1.218 -0.413 1.869", "F 0.077 -0.731 2.987", "F 2.230 0.196 3.047", "F 2.310 -1.543 1.468", "O 0.121 -1.211 0.627", "P -1.348 -1.509 0.395", "O -1.568 -2.003 -1.037", "O -1.917 -2.673 1.270", "O -2.220 -0.261 0.744", "O -0.212 -0.987 -2.841", "H 2.033 1.184 -2.005", "H 1.344 3.853 0.537", "H -1.444 2.326 -0.875", "H -0.969 -1.573 -1.816", "H 0.297 -0.232 -2.455", "H -1.980 -2.510 2.229", "H 0.454 -1.613 -3.168", "H -1.837 0.605 0.405"], "saddle 1": ["O 1.857 -1.534 0.188", "Si 0.550 -1.474 1.201", "O -0.727 -2.331 0.641", "O 0.923 -2.061 2.672", "O 0.146 0.067 1.127", "Si -0.946 1.332 1.005", "F -2.002 0.613 2.070", "F -0.287 2.419 2.025", "F -2.186 2.244 0.401", "O 1.289 2.435 -2.546", "P 0.796 1.320 -1.571", "O 2.142 0.669 -1.173", "O -0.081 0.295 -2.344", "O 0.001 1.927 -0.434", "O -1.928 -0.203 -0.619", "H 2.368 -2.344 0.039", "H -0.746 -3.299 0.659", "H 1.740 -1.777 3.110", "H 0.614 3.062 -2.865", "H 2.101 -0.215 -0.681", "H -0.915 0.026 -1.831", "H -1.834 -1.123 -0.287", "H -2.872 -0.050 -0.788"], "intermediate 2": ["O -1.461 -1.829 -0.270", "Si 0.107 -2.010 0.233", "O 0.253 -3.366 1.121", "O 1.147 -2.138 -1.033", "O 0.507 -0.655 0.965", "Si 1.280 0.864 0.841", "F 2.491 0.425 1.897", "F 0.319 1.552 2.059", "F 2.028 2.323 0.516", "O -1.831 2.796 -1.480", "P -1.457 1.645 -0.493", "O -2.293 0.480 -1.067", "O -1.977 2.036 0.931", "O 0.023 1.365 -0.448", "O 2.319 0.199 -0.616", "H -1.968 -2.591 -0.593", "H -0.376 -3.548 1.835", "H 1.155 -2.882 -1.652", "H -1.508 3.685 -1.241", "H -2.018 -0.455 -0.770", "H -1.265 1.953 1.617", "H 2.036 -0.669 -1.008", "H 2.491 0.822 -1.343"], "saddle 2": ["O 3.147 1.088 0.698", "Si 2.157 -0.178 0.476", "O 1.727 -0.947 1.862", "O 2.959 -1.116 -0.577", "O 0.682 0.230 -0.147", "Si -0.692 1.193 0.630", "F 0.444 1.847 1.664", "F -0.533 2.369 -0.529", "F -1.961 1.929 1.397", "O -0.340 -0.613 -2.140", "P -1.788 -0.390 -1.747", "O -2.592 0.448 -2.800", "O -2.659 -1.691 -1.772", "O -1.845 0.249 -0.357", "O -0.835 -0.219 1.912", "H 2.811 1.837 1.213", "H 2.369 -1.153 2.559", "H 2.635 -2.006 -0.782", "H -1.464 -0.926 1.685", "H -2.235 1.333 -2.996", "H -2.354 -2.416 -1.196", "H 0.036 -0.650 2.122", "H 0.330 -0.221 -1.175"], "intermediate 3": ["O -2.198 0.125 0.267", "Si -1.261 1.041 1.242", "O -0.932 2.421 0.473", "O -1.887 1.322 2.704", "O 0.146 0.197 1.641", "Si 1.679 -0.266 0.532", "F 2.921 -0.763 -0.436", "F 2.213 1.288 0.691", "F 2.368 -0.769 1.955", "O 0.177 -1.975 -2.025", "P 0.091 -0.491 -2.084", "O -1.351 0.099 -2.297", "O 0.908 0.031 -3.324", "O 0.615 0.176 -0.783", "O 0.910 -1.986 0.458", "H -2.499 -0.753 0.554", "H -0.522 2.395 -0.406", "H -2.762 1.725 2.813", "H 0.622 -2.254 -0.470", "H -1.874 0.112 -1.452", "H 0.880 0.992 -3.486", "H 1.443 -2.702 0.845", "H 0.315 0.035 2.587"], "saddle 3": ["O -2.224 1.064 -0.155", "Si -1.563 1.247 1.347", "O -0.458 2.433 1.448", "O -2.808 1.620 2.328", "O -0.805 -0.161 1.657", "Si 2.055 -0.127 0.198", "F 3.500 -0.133 -0.501", "F 1.915 1.527 0.309", "F 2.177 -0.244 1.808", "O 0.219 -2.534 -1.501", "P 0.047 -1.113 -1.903", "O -1.409 -0.583 -1.956", "O 0.641 -0.921 -3.348", "O 0.829 -0.153 -0.937", "O 2.011 -1.990 0.229", "H -2.813 1.742 -0.522", "H 0.424 2.282 1.056", "H -2.635 1.939 3.227", "H 1.335 -2.450 -0.376", "H -1.731 0.058 -1.236", "H 0.491 -0.052 -3.762", "H 2.061 -2.449 1.086", "H -1.259 -1.003 1.504"], "the products' complex": ["O -0.007 -3.994 -0.070", "Si -0.030 -2.373 0.056", "O -0.870 -1.871 1.388", "O 1.524 -1.945 0.058", "O -0.903 -1.632 -1.134", "Si 1.607 2.078 -0.379", "F 2.922 2.793 -1.129", "F 1.762 3.043 0.918", "F 0.603 2.622 -1.540", "O -1.918 0.791 -0.874", "P -1.330 1.347 0.455", "O -1.859 0.549 1.674", "O -1.951 2.755 0.679", "O 0.181 1.306 0.443", "O 2.287 0.568 -0.420", "H -0.839 -4.489 -0.012", "H -0.591 -2.206 2.256", "H 1.775 -0.994 -0.083", "H -1.581 -0.131 -1.098", "H -1.545 -0.409 1.675", "H -1.767 3.443 0.013", "H 3.171 0.535 -0.819", "H -0.643 -1.786 -2.057"], "saddle 4": ["O 1.147 -0.082 3.036", "Si 1.538 0.073 1.466", "O 1.676 -1.378 0.689", "O 2.940 0.888 1.505", "O 0.365 0.823 0.607", "Si 0.316 1.358 -1.640", "F 1.871 1.106 -1.408", "F -0.310 2.668 -0.998", "F 0.366 1.827 -3.180", "O -2.360 -0.986 -0.229", "P -1.337 -1.263 -1.258", "O -0.195 -2.254 -0.896", "O -0.639 0.063 -1.767", "O -1.898 -1.944 -2.562", "O -2.001 1.029 1.553", "H 0.373 -0.608 3.291", "H 2.364 -2.014 0.942", "H 3.379 1.124 0.674", "H -2.323 0.331 0.932", "H 0.529 -1.947 -0.263", "H -2.785 -1.648 -2.832", "H -0.547 0.992 1.038", "H -2.467 1.841 1.301"]}, "run_times": ["search by a learned potential (OrbMol-v2) plus a model of solvation, 4 runs (11 to 23 atoms): 78 to 1,340 s each on 16 vCPUs (AMD EPYC, Intel Xeon).", "convergence of saddles, with the descents to their ends, by B3LYP-D4 in C-PCM water, in PySCF, 9 runs (23 atoms): 329 to 1,323 s each on 16 vCPUs (AMD EPYC, Intel Xeon).", "relaxation of the lowest candidates by B3LYP-D4 in C-PCM water, in PySCF, 6 runs (23 atoms): 111 to 1,208 s each on 16 vCPUs (AMD EPYC, Intel Xeon).", "vibrations by B3LYP-D4 in C-PCM water, in PySCF, 10 runs (23 atoms): 442 to 833 s each on 32 vCPUs (AMD EPYC, Intel Xeon).", "def2-TZVPD single points in PySCF, in four functionals in SMD water, and in ωB97M-V also in C-PCM and a vacuum, 12 runs (23 atoms): 491 to 830 s each on 8 vCPUs (AMD EPYC, Intel Xeon).", "relaxation of the lowest candidates by B3LYP-D4 in C-PCM water, in PySCF, 5 runs (8 to 12 atoms): 57 to 437 s each on 4 vCPUs (AMD EPYC).", "vibrations by B3LYP-D4 in C-PCM water, in PySCF, 2 runs (11 to 12 atoms): 85 to 113 s each on 16 vCPUs (AMD EPYC).", "vibrations by B3LYP-D4 in C-PCM water, in PySCF, 3 runs (8 to 11 atoms): 62 to 162 s each on 4 vCPUs (AMD EPYC).", "search by a learned potential (OrbMol-v2) plus a model of solvation, 2 runs (8 to 9 atoms): 161 to 208 s each on 4 vCPUs (AMD EPYC).", "def2-TZVPD single points in PySCF, in four functionals in SMD water, and in ωB97M-V also in C-PCM and a vacuum, 5 runs (8 to 12 atoms): 99 to 238 s each on 4 vCPUs (AMD EPYC, Intel Xeon)."]}